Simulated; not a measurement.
{"material": "ZrO2 with In on 12.5% of the cation sites and compensating vacancies on 3.12% of the O sites, stress-free", "series": ["ZrO2 with 4 X on cation sites and 2 anion vacancies, in a cell of 32 formula units, stress-free: the element X changes", "Fluorite oxides with 4 In on cation sites and 2 anion vacancies, in a cell of 32 formula units, stress-free: the host changes", "ZrO2 with 2n In on cation sites and n anion vacancies, in a cell of 32 formula units, stress-free: the number n changes"], "method": "Plane-wave PAW DFT in our DFT code, with static nuclei, in a neutral periodic cell of 32 formula units, Zr28In4O62. Structures were searched with the learned potential PET-MAD, which also proposed the steps, and relaxed on r²SCAN+rVV10's forces at the k-point (¼, ¼, ¼). Values in r²SCAN, PBEsol and LDA are each relaxed again in that functional, on its own lattice, and HSE06's are single points on the r²SCAN+rVV10 structures. Energies, gaps and charges are taken on four k-points that include Γ, after a search for lower electronic states, which also tries spin in the main method, and in the others if the gap is narrow. A gap is between the last filled and the first empty level there, a defect's included. The smooth cutoff is centred at 570 eV, or 510 eV in HSE06. The cell's edges are free and its angles held, but for the monoclinic phase's own. The polar phase's long axis is a, its polar and spacer layers alternate along b, and its polar axis is c. Space groups are those of the pure oxides. Each phase was tested for a plateau by relaxing its atoms further, towards 0.001 eV/Å, and then its cell if they moved, and any fall of over 0.5 meV per formula unit was kept. The cations are in one fixed quasi-random arrangement. Coordinations are Hoppe's effective ones, with their weighted bond lengths. PET-MAD tried each compensating vacancy or guest anion on each site in turn, separately in each stress-free phase. With several such vacancies that reaches only a few of their arrangements, so a phase's lowest one may lie several to tens of meV per formula unit under the one that is given. The search for the tetragonal phase leans against forms in which Hf and Zr lose their eighth bond, and of two searches for a sevenfold phase, one that keeps it whole is preferred to one that half collapses. Two cells' levels are lined up by the mean electrostatic potential at their O atoms. There is no vibrational, surface or interface energy.", "known_errors": ["The checks against measurements give mean differences, for r²SCAN+rVV10 unless another method is named. Our marks were set beforehand. A value's is in brackets, and changes between compositions or stresses have to be within 50% of their size, with 80% going the right way.", "The polar phase's lattice constants, against measured ones of HfO2 with Ce, Y or Zr and of ZrO2: 0.6% off on 16 values (mark 1%). This met our marks.", "The HSE06 gap, against a film of Hf0.5Zr0.5O2: 6% too high on 1 value (mark 10%). This met our marks.", "The tetragonal phase's energy over the monoclinic's at 0 K, against the heats of that change in hot HfO2 and ZrO2: 28% too high on 2 values (mark 30%); the change is 98% off. This missed our marks.", "Whether the dopants with which one lab found a high remanent polarisation (Y, La, Sr, Ba, Nd, Sm and Er) favour polar over monoclinic HfO2, at 6.25%, more than those with a low one (Al, Ga, In, Mg, Co and Ni): 42 of 42 pairs go the right way. This met our marks. The order within either group wasn't tested.", "Which way HfO2's phases move with more Y, Sr, Ba, Mg or Ce, against experiment: 5 of 6 go the right way. This met our marks. The wrong one is Mg's.", "Other dopants weren't checked, nor the effects of vacancies or strain.", "VASP's r²SCAN+rVV10 differs by 6% on 23 energies (of 36 meV per formula unit on average).", "In undoped crystals, on 33 energies (of 47 meV per formula unit on average), the differences from the RPA are 6% for r²SCAN+rVV10, 33% for r²SCAN, 13% for PBEsol, 35% for LDA and 50% for HSE06.", "A doped cell's stress-free phases are searched twice, the second time harder. So a lower form may remain.", "Another quasi-random arrangement of the dopants changed 84 energies between phases by 24% on average, and 28 meV per formula unit at most."], "energy_over_the_polar_phase_meV_per_formula_unit": {"monoclinic (P2₁/c)": {"r²SCAN+rVV10": -30.2, "r²SCAN": -46.6, "PBEsol": -46.8, "LDA": -32.8, "HSE06": -61.4, "methods_agree_on_the_sign": "yes"}, "antipolar orthorhombic (Pbca)": {"r²SCAN+rVV10": -7.8, "r²SCAN": -4.7, "PBEsol": -3.7, "LDA": -4.1, "HSE06": -2.3, "methods_agree_on_the_sign": "yes"}, "tetragonal (P4₂/nmc)": {"r²SCAN+rVV10": -10.3, "r²SCAN": -3.5, "PBEsol": -8.7, "LDA": -25.7, "HSE06": -1.6, "methods_agree_on_the_sign": "too close to tell"}}, "lowest_of_these": {"r²SCAN+rVV10": "monoclinic", "r²SCAN": "monoclinic", "PBEsol": "monoclinic", "LDA": "monoclinic", "HSE06": "monoclinic"}, "r²SCAN+rVV10_over_the_polar_phase_in_two_other_quasi_random_arrangements_searched_once_meV_per_formula_unit": [{"monoclinic": -24.9, "antipolar": -9.0, "tetragonal": 5.0}, {"monoclinic": -48.1, "antipolar": -9.3, "tetragonal": -11.5}], "changes": {"from": "ZrO2, stress-free", "the monoclinic (P2₁/c) phase's energy over the polar phase's, in meV per formula unit": {"r²SCAN+rVV10": 4.0, "r²SCAN": 3.8, "PBEsol": 5.9, "LDA": 6.7, "HSE06": 1.3, "methods_agree_on_the_sign": "too close to tell"}, "the antipolar orthorhombic (Pbca) phase's energy over the polar phase's, in meV per formula unit": {"r²SCAN+rVV10": 6.0, "r²SCAN": 5.3, "PBEsol": 7.5, "LDA": 9.1, "HSE06": 5.1, "methods_agree_on_the_sign": "yes"}, "the tetragonal (P4₂/nmc) phase's energy over the polar phase's, in meV per formula unit": {"r²SCAN+rVV10": -37.1, "r²SCAN": -33.9, "PBEsol": -34.7, "LDA": -35.8, "HSE06": -33.3, "methods_agree_on_the_sign": "yes"}, "the polar phase's gap, in eV": {"r²SCAN+rVV10": -0.54, "r²SCAN": -0.5, "PBEsol": -0.54, "LDA": -0.55, "HSE06": -0.59, "methods_agree_on_the_sign": "yes"}, "the polar phase's last filled and first empty levels, in eV": {"HSE06": [0.03, -0.56]}}, "phases": {"polar orthorhombic (Pca2₁)": {"search": "PET-MAD relaxed 171 starts, of which 168 kept this phase, and r²SCAN+rVV10 refined 18.", "r²SCAN+rVV10": {"a_b_c_A": [5.265, 5.081, 5.107], "volume_per_cation_site_A3": 34.15, "by_element": {"In": {"coordination": 5.9, "bond_A": 2.17, "bader_charge_e": 2.0}, "Zr": {"coordination": 6.6, "bond_A": 2.141, "bader_charge_e": 2.68}, "O": {"coordination": 3.4, "bond_A": 2.143, "bader_charge_e": -1.34}}, "mean_anion_shifts_from_fluorite_A": {"tetragonal_along_a": 0.316, "polar_along_c": 0.241, "antipolar_along_c": 0.244}, "rms_shift_from_the_pure_phase_A": 0.2}, "r²SCAN": {"a_b_c_A": [5.284, 5.092, 5.122]}, "PBEsol": {"a_b_c_A": [5.257, 5.072, 5.098]}, "LDA": {"a_b_c_A": [5.209, 5.037, 5.057]}, "gap_eV": {"r²SCAN+rVV10": 3.86, "r²SCAN": 3.9, "PBEsol": 3.33, "LDA": 3.35, "HSE06": 4.93}, "lowest_sites_found": [{"what": "anion vacancy", "bonded_sites": ["In", "Zr", "Zr"], "nearest_dopant_A": 2.1, "nearest_vacancy_A": 3.0}, {"what": "anion vacancy", "bonded_sites": ["In", "Zr", "Zr"], "nearest_dopant_A": 2.1, "nearest_vacancy_A": 3.0}]}, "monoclinic (P2₁/c)": {"search": "PET-MAD relaxed 171 starts, of which 171 kept this phase, and r²SCAN+rVV10 refined 18.", "r²SCAN+rVV10": {"a_b_c_A": [5.333, 5.168, 5.203], "angles_deg": [90.0, 90.0, 99.1], "volume_per_cation_site_A3": 35.4, "by_element": {"In": {"coordination": 6.0, "bond_A": 2.172, "bader_charge_e": 2.01}, "Zr": {"coordination": 6.5, "bond_A": 2.135, "bader_charge_e": 2.68}, "O": {"coordination": 3.4, "bond_A": 2.14, "bader_charge_e": -1.34}}}, "r²SCAN": {"a_b_c_A": [5.353, 5.184, 5.209], "angles_deg": [90.0, 90.0, 99.2]}, "PBEsol": {"a_b_c_A": [5.325, 5.162, 5.196], "angles_deg": [90.0, 90.0, 99.3]}, "LDA": {"a_b_c_A": [5.276, 5.121, 5.161], "angles_deg": [90.0, 90.0, 99.3]}, "gap_eV": {"r²SCAN+rVV10": 3.94, "r²SCAN": 4.0, "PBEsol": 3.48, "LDA": 3.46, "HSE06": 5.05}, "last_filled_and_first_empty_levels'_shifts_from_the_polar_phase_eV": {"HSE06": [-0.02, 0.1]}, "lowest_sites_found": [{"what": "anion vacancy", "bonded_sites": ["In", "Zr", "Zr"], "nearest_dopant_A": 2.1, "nearest_vacancy_A": 5.6}, {"what": "anion vacancy", "bonded_sites": ["In", "Zr", "Zr"], "nearest_dopant_A": 2.0, "nearest_vacancy_A": 5.6}]}, "antipolar orthorhombic (Pbca)": {"search": "PET-MAD relaxed 171 starts, of which 170 kept this phase, and r²SCAN+rVV10 refined 18.", "r²SCAN+rVV10": {"a_b_c_A": [5.256, 5.057, 5.11], "volume_per_cation_site_A3": 33.95, "by_element": {"In": {"coordination": 6.1, "bond_A": 2.173, "bader_charge_e": 2.0}, "Zr": {"coordination": 6.6, "bond_A": 2.142, "bader_charge_e": 2.68}, "O": {"coordination": 3.4, "bond_A": 2.144, "bader_charge_e": -1.34}}}, "r²SCAN": {"a_b_c_A": [5.266, 5.071, 5.124]}, "PBEsol": {"a_b_c_A": [5.245, 5.05, 5.101]}, "LDA": {"a_b_c_A": [5.201, 5.015, 5.061]}, "gap_eV": {"r²SCAN+rVV10": 4.06, "r²SCAN": 4.1, "PBEsol": 3.54, "LDA": 3.52, "HSE06": 5.15}, "last_filled_and_first_empty_levels'_shifts_from_the_polar_phase_eV": {"HSE06": [-0.09, 0.13]}, "lowest_sites_found": [{"what": "anion vacancy", "bonded_sites": ["In", "Zr", "Zr"], "nearest_dopant_A": 2.2, "nearest_vacancy_A": 2.9}, {"what": "anion vacancy", "bonded_sites": ["In", "In", "Zr", "Zr"], "nearest_dopant_A": 2.2, "nearest_vacancy_A": 2.9}]}, "tetragonal (P4₂/nmc)": {"search": "PET-MAD relaxed 171 starts, of which 171 kept this phase, and r²SCAN+rVV10 refined 18.", "r²SCAN+rVV10": {"a_b_c_A": [5.18, 5.098, 5.089], "volume_per_cation_site_A3": 33.6, "by_element": {"In": {"coordination": 6.2, "bond_A": 2.194, "bader_charge_e": 2.0}, "Zr": {"coordination": 6.7, "bond_A": 2.156, "bader_charge_e": 2.69}, "O": {"coordination": 3.4, "bond_A": 2.159, "bader_charge_e": -1.34}}, "rms_shift_from_the_pure_phase_A": 0.14, "share_of_Hf_and_Zr_with_eight_bonds_of_those_that_vacancies_allow": 1}, "r²SCAN": {"a_b_c_A": [5.203, 5.11, 5.1]}, "PBEsol": {"a_b_c_A": [5.166, 5.089, 5.079]}, "LDA": {"a_b_c_A": [5.104, 5.049, 5.041]}, "gap_eV": {"r²SCAN+rVV10": 3.81, "r²SCAN": 3.82, "PBEsol": 3.24, "LDA": 3.3, "HSE06": 4.87}, "last_filled_and_first_empty_levels'_shifts_from_the_polar_phase_eV": {"HSE06": [-0.05, -0.11]}, "lowest_sites_found": [{"what": "anion vacancy", "bonded_sites": ["In", "In", "Zr", "Zr"], "nearest_dopant_A": 2.1, "nearest_vacancy_A": 3.3}, {"what": "anion vacancy", "bonded_sites": ["In", "Zr", "Zr", "Zr"], "nearest_dopant_A": 2.1, "nearest_vacancy_A": 3.3}]}, "non-polar orthorhombic (Pbcn)": {"search": "PET-MAD relaxed 411 starts, of which 72 kept this phase, and r²SCAN+rVV10 refined 18.", "not_found": "In r²SCAN+rVV10 it relaxed to a structure nearer to the tetragonal phase. It ended 0.34 Å rms from the pure tetragonal phase, with 5 atoms over 0.7 Å from its sites, and 15% of the way to the antipolar phase. That end lies at -11.0 meV per formula unit from the polar phase."}}, "r²SCAN+rVV10_structure_of_the_polar_phase": {"cell_A": [[10.529, 0.0, 0.0], [0.0, 10.162, 0.0], [0.0, 0.0, 10.214]], "fractional_positions": {"In": "0.0021 0.0100 0.0101; 0.2270 0.5011 0.2537; 0.5157 0.5097 0.5061; 0.4901 0.7355 0.7472", "Zr": "0.0174 0.0091 0.4993; 0.9846 0.2426 0.2502; 0.9825 0.2374 0.7511; 0.0166 0.5074 0.9969; 0.0106 0.5059 0.5011; 0.9847 0.7428 0.2455; 0.9856 0.7423 0.7460; 0.2394 0.0103 0.2457; 0.2395 0.0191 0.7538; 0.2672 0.2486 0.0075; 0.2638 0.2427 0.5009; 0.2334 0.5085 0.7432; 0.2706 0.7229 0.9967; 0.2562 0.7300 0.4802; 0.5163 0.0213 0.0137; 0.5146 0.0071 0.4966; 0.4855 0.2534 0.2591; 0.4849 0.2434 0.7530; 0.5208 0.5067 0.9961; 0.4914 0.7405 0.2489; 0.7366 0.0096 0.2525; 0.7280 0.0072 0.7506; 0.7656 0.2445 0.0005; 0.7641 0.2412 0.4996; 0.7351 0.5089 0.2506; 0.7373 0.5082 0.7483; 0.7684 0.7411 0.9969; 0.7647 0.7408 0.4985", "O": "0.1374 0.1446 0.1286; 0.1163 0.1421 0.3754; 0.1292 0.1480 0.6260; 0.1196 0.1206 0.8762; 0.0625 0.4050 0.1723; 0.1795 0.4098 0.4427; 0.0631 0.4105 0.6848; 0.1843 0.4084 0.9251; 0.1352 0.6442 0.1196; 0.1076 0.6421 0.3733; 0.1321 0.6443 0.6203; 0.1195 0.6446 0.8704; 0.0797 0.9022 0.1739; 0.1834 0.9066 0.4216; 0.0916 0.9010 0.6776; 0.3883 0.1175 0.1351; 0.3653 0.1077 0.3791; 0.3778 0.0979 0.6298; 0.3664 0.1063 0.8873; 0.3220 0.3443 0.1765; 0.4286 0.3405 0.4332; 0.3166 0.3376 0.6830; 0.4379 0.3374 0.9327; 0.3980 0.6224 0.1116; 0.3589 0.6160 0.3562; 0.3731 0.6245 0.6173; 0.3730 0.5950 0.8718; 0.3329 0.8658 0.1282; 0.4242 0.8444 0.4237; 0.3197 0.8505 0.8377; 0.6330 0.1443 0.1253; 0.6169 0.1422 0.3756; 0.6312 0.1437 0.6266; 0.6135 0.1444 0.8788; 0.5681 0.4135 0.1773; 0.6832 0.4042 0.4245; 0.5666 0.4097 0.6929; 0.6900 0.4127 0.9306; 0.6413 0.6463 0.1248; 0.6169 0.6481 0.3724; 0.6411 0.6398 0.6233; 0.6208 0.6456 0.8765; 0.5705 0.9121 0.1821; 0.6813 0.9085 0.4293; 0.5584 0.9111 0.6753; 0.6631 0.9026 0.9285; 0.8788 0.1109 0.1310; 0.8667 0.1053 0.3789; 0.8843 0.1010 0.6275; 0.8562 0.1086 0.8743; 0.8160 0.3416 0.1793; 0.9322 0.3395 0.4280; 0.8186 0.3389 0.6773; 0.9373 0.3354 0.9302; 0.8865 0.6080 0.1231; 0.8644 0.6074 0.3749; 0.8846 0.6076 0.6250; 0.8700 0.6054 0.8735; 0.8214 0.8463 0.1734; 0.9334 0.8430 0.4276; 0.8192 0.8432 0.6797; 0.9384 0.8390 0.9236"}}, "run_times": ["one phase's search with PET-MAD, and its r²SCAN+rVV10 relaxations in our DFT code, 20 runs (94 atoms): 556 to 4,683 s each on 8 vCPUs (AMD EPYC, Intel Xeon).", "tighter r²SCAN+rVV10 relaxations of the phases in our DFT code, 12 runs (94 atoms): 65 to 220 s each on 8 vCPUs (AMD EPYC, Intel Xeon).", "r²SCAN+rVV10 single points in our DFT code, with a search for lower electronic states and Bader charges (94 atoms): 833 s on 16 vCPUs (Intel Xeon 6975P-C).", "the phases, bands and saddle relaxed again in r²SCAN, in our DFT code, with steps from PET-MAD (94 atoms): 2,872 s on 8 vCPUs (Intel Xeon).", "tighter r²SCAN relaxations of the phases in our DFT code (94 atoms): 217 s on 8 vCPUs (AMD EPYC).", "r²SCAN single points in our DFT code, with a search for lower electronic states (94 atoms): 395 s on 16 vCPUs (Intel Xeon 6975P-C).", "the phases, bands and saddle relaxed again in PBEsol, in our DFT code, with steps from PET-MAD (94 atoms): 1,448 s on 8 vCPUs (Intel Xeon).", "tighter PBEsol relaxations of the phases in our DFT code (94 atoms): 135 s on 8 vCPUs (AMD EPYC).", "PBEsol single points in our DFT code, with a search for lower electronic states (94 atoms): 69 s on 16 vCPUs (AMD EPYC).", "the phases, bands and saddle relaxed again in LDA, in our DFT code, with steps from PET-MAD (94 atoms): 3,919 s on 8 vCPUs (Intel Xeon).", "tighter LDA relaxations of the phases in our DFT code (94 atoms): 146 s on 8 vCPUs (AMD EPYC).", "LDA single points in our DFT code, with a search for lower electronic states (94 atoms): 112 s on 16 vCPUs (Intel Xeon Platinum 8488C).", "HSE06 single points in our DFT code, with a search for lower electronic states, 2 runs (94 atoms): 12 to 53 s each on one H100.", "r²SCAN+rVV10 single points in our DFT code, with a search for lower electronic states, 2 runs (94 atoms): 120 to 432 s each on 16 vCPUs (Intel Xeon)."]}